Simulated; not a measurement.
{"material": "amorphous Ge₂₇Se₅₆Te₁₇", "nominal_atomic_percent": {"Ge": 27.0, "Se": 56.0, "Te": 17.0}, "how_its_cells_were_made": "A learned potential (a NEP) cooled 6 melts of about 100 atoms (starting temperature 1200 K) at 0.7 K/ps, under 0.3 GPa, and another, PET-MAD, annealed them. VASP, in r²SCAN+rVV10 without spin, then relaxed each glass's atoms and volume at 0 K. The melts were cooled under a load, which was chosen to bring six trial glasses near their measured densities. So fast a quench leaves more disorder than a real glass has, and the composition may really crystallise or unmix.", "cell": "Number 5 of 6. One cell's values scatter about the glass's.", "atoms_in_the_cell": {"Ge": 27, "Se": 56, "Te": 17}, "structure": {"method": "A learned potential's quench, last relaxed in r²SCAN+rVV10 by our DFT code.", "cubic_cell_side_angstrom": 14.828, "positions_angstrom": {"Ge": [[10.06, 7.82, 1.8], [6.99, 1.91, 14.55], [0.89, 9.42, 11.05], [3.4, 14.16, 7.69], [13.02, 11.93, 10.07], [9.42, 10.57, 14.77], [1.49, 10.98, 1.55], [12.52, 9.89, 4.94], [10.76, 12.41, 12.02], [7.43, 13.88, 12.16], [2.88, 11.72, 13.03], [11.64, 3.11, 7.86], [1.29, 1.51, 8.36], [6.1, 5.98, 8.76], [14.68, 1.37, 1.35], [11.06, 5.78, 13.75], [6.69, 10.33, 12.54], [3.72, 4.22, 7.58], [4.03, 11.3, 10.61], [3.25, 2.25, 0.15], [14.67, 6.32, 12.93], [4.51, 7.61, 11.59], [9.67, 5.87, 7.96], [13.43, 3.13, 13.96], [12.7, 0.35, 8.58], [3.93, 0.27, 12.52], [14.17, 12.88, 2.87]], "Se": [[4.94, 8.97, 13.49], [10.97, 6.64, 11.53], [10.93, 1.58, 9.56], [3.58, 11.9, 0.46], [2.1, 0.72, 1.6], [3.42, 11.86, 8.33], [12.9, 1.55, 6.54], [6.66, 6.92, 10.87], [13.81, 0.81, 14.03], [3.41, 1.06, 9.31], [1.57, 5.74, 3.36], [8.12, 1.91, 1.76], [11.35, 6.64, 3.41], [8.36, 8.79, 3.13], [12.38, 12.9, 8.0], [1.46, 12.23, 3.68], [1.39, 14.81, 6.53], [12.9, 4.89, 8.71], [12.18, 12.02, 3.87], [9.72, 3.85, 6.69], [1.95, 13.84, 12.56], [11.32, 9.57, 0.85], [14.17, 9.95, 6.66], [10.28, 12.72, 14.3], [3.26, 5.68, 11.98], [13.18, 8.09, 3.45], [5.47, 14.33, 10.87], [8.99, 13.11, 10.58], [11.07, 3.42, 13.86], [6.31, 10.74, 10.25], [2.88, 2.37, 12.55], [14.32, 7.55, 10.87], [9.12, 6.31, 0.23], [11.47, 10.38, 10.99], [14.47, 4.12, 12.07], [14.37, 12.19, 0.63], [1.4, 3.88, 8.16], [8.83, 9.39, 12.77], [3.91, 3.3, 5.39], [6.54, 12.36, 13.82], [6.13, 4.09, 14.08], [13.06, 6.76, 14.63], [13.52, 0.35, 3.14], [5.02, 0.43, 14.78], [5.37, 14.6, 6.49], [0.4, 11.23, 9.62], [12.78, 13.62, 11.72], [4.0, 6.59, 7.8], [3.11, 9.02, 10.05], [8.39, 1.11, 12.81], [14.34, 3.72, 1.25], [1.09, 10.16, 13.25], [7.68, 6.96, 7.25], [14.57, 0.84, 9.99], [5.63, 3.65, 8.94], [10.64, 9.47, 6.23]], "Te": [[7.04, 11.0, 6.22], [7.41, 10.61, 1.59], [4.16, 8.84, 2.4], [5.28, 12.6, 4.91], [2.14, 6.56, 14.16], [6.79, 5.57, 3.33], [9.42, 4.93, 10.43], [4.99, 7.38, 4.5], [8.53, 0.1, 5.11], [1.58, 9.1, 5.84], [9.39, 12.36, 5.48], [1.4, 8.1, 2.2], [6.9, 14.68, 2.91], [4.67, 4.19, 1.32], [11.88, 7.12, 7.55], [1.12, 6.41, 5.83], [6.41, 3.56, 5.19]]}}, "density": {"method": "The volume that VASP's r²SCAN+rVV10 gave after the learned potential's quench.", "known_error": "It was about 4% under the measured density in 32 chalcogenide glasses and films.", "g_per_cm3": 4.36}, "thermal_conductivity": {"method": "Calculated by the harmonic theory of Allen and Feldman, in r²SCAN+rVV10 without spin, by our plane-wave PAW DFT code. That relaxed the cell's atoms again at its volume, to 0.003 eV/Å, and found its force constants by perturbation theory, at 300 eV and Γ. They were interpolated to 4×4×4 wavevectors, with the long-ranged forces of the Born charges. A mode's diffusivity sums its couplings to the others by the heat flux, and we gave that sum's delta function a Gaussian's standard deviation of 0.37 meV, which is four spacings of the lower half of the modes. The modes have Bose–Einstein statistics, and the structure is frozen at every temperature. Anharmonicity, the long free paths of sound waves, any electrons' heat and a film's interfaces are left out.", "known_error": "It usually reads low, and it failed its check on changes. For about 35 chalcogenide glasses and films at room temperature, it gave a median of about 0.75 of the measured value, and 0.6 to 1.15 for eight in ten. Most bulk selenides read about 0.7, as did Ge₂Sb₂Te₅, the best-measured film, while one laboratory's films and two Te-rich glasses mostly read high. It followed the changes among bulk Ge–Ga–Se glasses, but among like tellurides it did worse than assuming none. Other temperatures are unchecked, and many such glasses soften or crystallise below 600 K.", "at_300_k_w_per_m_k": 0.13, "along_x_y_and_z_at_300_k_w_per_m_k": [0.145, 0.145, 0.098], "by_temperature_w_per_m_k": {"100 K": 0.116, "150 K": 0.123, "200 K": 0.127, "250 K": 0.129, "300 K": 0.13, "400 K": 0.131, "500 K": 0.131, "600 K": 0.131}}, "dielectric_response": {"method": "Perturbation theory in r²SCAN+rVV10 by our DFT code, on one shifted k-point, with the ions' part from the harmonic modes at Γ. One soft mode can dominate that part in a cell.", "known_error": "These weren't checked against measurements, and defect levels in a quenched cell's gap can inflate them. In 99 chalcogenide cells the electronic constant was a median 6% above that of a method in VASP, and the static one 9%. In this cell, the program warned that the k-points may be too few for this response.", "electronic_dielectric_constant": 7.8, "static_dielectric_constant": 12.0, "mean_born_charges_e": {"Ge": 2.44, "Se": -1.3, "Te": 0.39}}, "run_times": ["r²SCAN+rVV10 relaxation, perturbation theory with a field and Allen–Feldman sums in our DFT code (100 atoms): 3,167 s on 16 vCPUs (AMD EPYC)."]}